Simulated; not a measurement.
{"formula": "YSi2", "space_group": "P6/mmm", "property": "dilute substitutional solute", "of": {"solute": "Ga"}, "method": {"name": "r²SCAN supercell, relaxed in a fixed cell and corrected for its strain", "program": "dft", "known_error": "In pure non-magnetic metals, plain r²SCAN missed 22 measured heats of solution by 0.13 eV on average and up to 0.5, 32 changes of volume by 0.6 Å³ and up to 3.8, with transition metals' the worst, and 18 bindings with a vacancy by 0.07 eV and up to 0.2, and all three heats at saturation were 0.3 to 0.7 eV too high; no compound was checked."}, "notes": ["One atom of Ga took the place of one of Si or Y in a supercell of 48 atoms that repeats every 10.7 Å, and the atoms were relaxed in the fixed cell. Each of two unlike sites was calculated.", "No site between the atoms was calculated. Each relaxation kept its starting symmetry, so a lower form with less would have been missed. Zero-point motion and the entropy of vibrations are left out.", "Only the kinds of vacancy beside the solute were calculated, and the host's commonest may be another.", "The remaining notes are on the crystal's structure and ground state.", "A real form can lie above another if it is made at high pressure or temperature. DFT can also misrank two forms, as r²SCAN puts rutile above anatase, and hcp Co above bcc."], "values": {"replaces": "Si", "heat_of_solution_from_its_element_eV": -0.4, "chemical_potential_of_the_replaced_atom_for_that_heat_from_its_element_eV": 0.0, "heat_of_solution_at_saturation_eV": -0.14, "change_of_volume_Å3_per_solute_atom": 2.6, "strongest_binding_with_a_neighbouring_vacancy_eV": -0.01, "that_vacancy_is_of": "Si"}, "structure": {"cell": {"a": 4.066, "c": 4.002}, "sites": [["Y", "1a", 0, 0, 0], ["Si", "2d", "1/3", "2/3", 0.5]], "relaxed_in": "r²SCAN", "starting_structure": "a calculated one from the Materials Project"}, "ground_state": {"method": "r²SCAN", "program": "dft", "energy_above_hull_meV_per_atom": 96, "magnetic_order": "none"}, "notes_on_the_results": {"notes": ["Its heat of solution on Si is −0.40 eV, counted from α-Ga (space group Cmce), so dissolving it gives off heat. That is for the growth of the host that favours the solute most, with a chemical potential, counted from the element at 0 K, of 0.00 eV for Si, in equilibrium with solid Y₃Si₅ from our own calculations. It would be 1.67 eV on Y, in the growth that favours each. At saturation the heat on Si is −0.14 eV, with chemical potentials, counted from the elements at 0 K, of −0.27 eV for Ga and 0.00 eV for Si, in equilibrium with solid YGaSi from Alexandria. That heat depends on how stable solid YGaSi really is, for which only a predicted structure was used. With little or no cost even then, it may dissolve far beyond the dilute limit, or form a compound that isn't listed. The host lies 96 meV per atom above its competing phases, which set the chemical potentials. Its own atoms' are on average that much higher, and one element's may be several times that, which would shift the heats.", "Relaxing moves the nearest atoms: 3 Si by 0.03 Å outwards on average. By the cell's stress and the host's bulk modulus, each atom of Ga would swell the crystal by 2.6 Å³, or 14% of a mean atom's volume. No moment was put on the solute.", "Its binding energy with a vacancy of Si at 2.35 Å is −0.01 eV, which is too little to tell from none. There the Ga, which is on Si, moves 0.39 Å towards the empty site, which is 17% of the way. That is counted from the solute and the vacancy in cells of their own, with every cell corrected for its strain.", "The remaining notes are on the crystal's structure and ground state.", "Another structure of this formula, one from the Materials Project in space group I4_1/amd, lies 17 meV per atom below the crystal."]}, "run_times": {"this_property": ["Choice of a supercell: 3 s on 16 vCPUs (AMD EPYC).", "r²SCAN single point, 3 runs (3 atoms, 3,072 k-points): 8 to 15 s each on 4 vCPUs (AMD EPYC), summing to 38 s.", "r²SCAN single point (48 atoms, 192 k-points): 4 s on one H100 GPU.", "r²SCAN single point, 5 runs (192 k-points): from 57 s to 2.4 min (both of those: 48 atoms) on 16 vCPUs (AMD EPYC), summing to 8.7 min.", "r²SCAN relaxation in a fixed cell (48 atoms, 16 k-points, 5 steps): 3 s on one H100 GPU.", "r²SCAN relaxation in a fixed cell (48 atoms, 16 k-points, 4 steps): 27 s on 4 vCPUs (Intel Xeon 6975P-C).", "r²SCAN relaxation in a fixed cell, 6 runs (16 k-points): from 21 s (47 atoms, 5 steps) to 32 s (47 atoms, 6 steps) on 16 vCPUs (AMD EPYC), summing to 2.6 min.", "Together these used 3.1 vCPU-hours and 7 s of an H100.", "Its runs, timed or not, include those on the perfect crystal, but not any shared ones behind its elements' energies and its competing phases."]}}